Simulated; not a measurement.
{"formula": "Na5Li4Ti5O14", "space_group": "P1", "property": "magnetic ground state among collinear orders", "method": {"name": "r²SCAN+U (U = 1.4 eV on Ti)", "program": "dft", "known_error": "On oxides and halides with a U in our tests, it told rightly whether a magnet has a net moment or is an antiferromagnet in 158 of 184, missed measured ordered moments by 0.3 μB on average, and gave an order to 10 of 11 that really have none. Its competing phases and elements may have used any of our builds. Put on one zero, their energies agreed within 0.13 meV per atom in nine of ten, but about one magnetic run in fifty ended in another state."}, "notes": ["The moments are spins alone, and a site's is that within a sphere whose radius is about 0.4 of its atom's shortest bond.", "A label such as Ti4 counts that element's sites, in the structure's order.", "A U can give moments to a compound with one d electron that really has none, as it does the metal SrVO₃, and VO₂, whose ions really pair."], "caution": "Some of these results are doubtful; see the notes after them.", "values": {"magnetic_order": "ferromagnetic", "kind_of_order_is_decided_in_this_method": false, "net_moment_μB_per_formula_unit": 1.0, "magnetisation_T": 0.041, "site_moments_μB": {"Ti4": 0.61, "Ti5": 0.04}, "list_of_orders": [{"order": "spins opposed in all of the Ti4–Ti4 pairs at 5.17 Å, all at 6.96 Å and none at 8.13 Å", "energy_meV_per_magnetic_atom": -0.1}, {"order": "spins opposed in all of the Ti4–Ti4 pairs at 5.17 Å, all at 6.96 Å and all at 8.13 Å", "energy_meV_per_magnetic_atom": -0.1}, {"order": "spins opposed in none of the Ti4–Ti4 pairs at 5.17 Å, all at 6.96 Å and none at 8.13 Å", "energy_meV_per_magnetic_atom": -0.1}, {"order": "spins opposed in none of the Ti4–Ti4 pairs at 5.17 Å, all at 6.96 Å and all at 8.13 Å", "energy_meV_per_magnetic_atom": -0.1}, {"order": "parallel spins", "energy_meV_per_magnetic_atom": 0}]}, "structure": {"cell": {"a": 5.173, "b": 6.959, "c": 8.126, "alpha": 88.22, "beta": 77.97, "gamma": 82.14}, "sites": [["Na", "1a", 0, 0, 0], ["Na", "1a", 0.1336, 0.7024, 0.703], ["Na", "1a", 0.4076, 0.1416, 0.1361], ["Na", "1a", 0.5596, 0.8617, 0.8553], ["Na", "1a", 0.8464, 0.2731, 0.2813], ["Li", "1a", 0.0536, 0.8514, 0.3605], ["Li", "1a", 0.269, 0.4104, 0.441], ["Li", "1a", 0.3511, 0.2918, 0.7816], ["Li", "1a", 0.7284, 0.5726, 0.5462], ["Ti", "1a", 0.1991, 0.5689, 0.0754], ["Ti", "1a", 0.4857, 0.0062, 0.5033], ["Ti", "1a", 0.6223, 0.7149, 0.2291], ["Ti", "1a", 0.7743, 0.4281, 0.9171], ["Ti", "1a", 0.9125, 0.1517, 0.6417], ["O", "1a", 0.085, 0.324, 0.0185], ["O", "1a", 0.1763, 0.1318, 0.4183], ["O", "1a", 0.231, 0.0161, 0.7161], ["O", "1a", 0.3182, 0.8166, 0.125], ["O", "1a", 0.422, 0.725, 0.4509], ["O", "1a", 0.4449, 0.555, 0.8558], ["O", "1a", 0.5087, 0.4549, 0.1689], ["O", "1a", 0.5968, 0.2531, 0.539], ["O", "1a", 0.6939, 0.1612, 0.8644], ["O", "1a", 0.7062, 0.9669, 0.2667], ["O", "1a", 0.7955, 0.8959, 0.5907], ["O", "1a", 0.8839, 0.6925, 0.9923], ["O", "1a", 0.9462, 0.582, 0.299], ["O", "1a", 0.9886, 0.4122, 0.67]], "relaxed_in": "r²SCAN+U (U = 1.4 eV on Ti)", "starting_structure": "a calculated one from the Materials Project"}, "ground_state": {"method": "r²SCAN+U", "program": "dft", "energy_above_hull_meV_per_atom": 18}, "notes_on_the_results": {"notes": ["By their coarse meshes of k-points, the list's energies can be several meV off.", "The lowest orders that were compared lie within 1 meV per magnetic atom of each other, so in this method the crystal would order only below about 10 K, if at all, unless other pairs of spins couple more strongly.", "The magnetic order is undecided, since the lowest states are too close to rank with confidence. One of them has opposed spins and no net moment, and the values are for another.", "No state is clearly lower than this one, of those found from nine collinear starts. The list's distances and energies, per magnetic atom, are from rougher runs with fewer k-points, on the structure relaxed from parallel spins. With the full k-points, and relaxed only where that promised a gain, the best other state lies 0.1 meV per magnetic atom lower. That is so slight that parallel spins are shown by convention. The gap depends on the order: in r²SCAN+U and on the same k-points, another state, with opposed spins and no net moment, has a gap that is 0.05 eV wider. The list leaves out further states, from −0.1 up. The atoms that count as magnetic here are 1/5 of the Ti.", "The electrons with a U may settle in several states, and this is the lowest that a search found in this cell."]}}